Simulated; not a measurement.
{"material": "amorphous Zr₀.₆Ga₀.₄O₁.₈ on Si", "family": "amorphous insulators on silicon, germanium and other cubic channels", "design": {"channel": "Si", "host": "Zr", "guest": "Ga", "share": 0.4, "nitrogen": 0}, "what": "one periodic stack of amorphous Zr₀.₆Ga₀.₄O₁.₈ and Si(001), with two interfaces", "formula": "Ga16Zr24O88Si88", "method": "A stack is periodic, with two abrupt interfaces on Si(001), and has no native oxide, interlayer, hydrogen or fixed charge. The insulator has just enough extra anions to take the electrons of the faces' cut bonds. The insulator was melted and quenched between the faces by the learned potential PET-MAD, with every mass set to 25 u, under restraints that keep the channel whole, its back bonds free of anions, the anions apart and the film unpolarised. Then r²SCAN relaxed it for up to about eight steps at one k-point, with the channel's inner planes held, and lined up the two sides by the potentials at their atoms. The insulator's edges are medians over 6 cells of the glass alone, which PET-MAD quenched and r²SCAN relaxed. They are from PBE0 with 1/ε∞ of exact exchange, in one snapshot of PET-MAD's zero-point and 300 K vibrations. The channel's edges are HSE06's at r²SCAN's lattice, with the valence edge raised as spin–orbit coupling raises r²SCAN's. The code is our DFT code, but for the channel's lattice and spin–orbit shift and the glass's ε∞, which are VASP's.", "check_against_measurements": {"summary": "This method failed its check, against internal photoemission from one group on 12 channels and photoemission from seven groups on silicon. Between channels, a change in the insulator's conduction edge over the channel's valence edge was 0.68 eV off (root mean square), where 0.5 was allowed and predicting no change gives 0.70. A change of insulator was 0.69 eV off for electrons, against 0.64, and 0.87 for holes, against 0.92. Without silica, both were about twice as far off as predicting no change. Against internal photoemission, the conduction edges of insulators other than silica lay 0.5 eV too low on silicon, on average, and 0.5 eV too high on germanium. Barriers for holes were 0.7 eV too high on average, and Al₂O₃'s and HfO₂'s on silicon 0.9 to 2.3 eV too high. Nine of the alloy channels weren't compared, SiGe among them. The channel's gap, which the barrier for electrons subtracts, is unchecked, as are the density, the permittivity and the bonds.", "properties": {}}, "caveats": ["The potential feels no long-range field, and it sets where the ions near the interface end up, and so the interface's dipole. Melting eight pairs again in r²SCAN moved their mean barriers by up to 0.7 eV, and the standard errors leave that out.", "A stack has a gap if r²SCAN gives it over 0.3 eV at its one k-point. The others are averaged in, and the mean is unsound if they are the majority.", "By our own rule, a cell is partly crystallised if its cations' strongest Bragg peak is over half a perfect crystal's. Glassy ones have 0.15 to 0.4 of it, and some lie between.", "The hybrid's gaps of these glasses can miss those of real films by about 2 eV either way. Silica's is 9.9 eV against a measured 8.9 (Afanas'ev and Stesmans, 2000)."], "why_null": "On silicon, melts by this potential put the conduction edges of Al₂O₃, AlN and ZrO₂ 0.9 to 1.7 eV below those from internal photoemission, so such melts' barriers are left null where the cations are mostly Al or mostly Zr.", "against_photoemission": "This very pair wasn't compared. In the check's ZrO₂ on Si, the insulator's conduction edge over the channel's valence edge is 0.57 eV below the median of 3 series of measurements (whose values span 1.0 eV), and the barrier for holes is 0.30 eV above the median of 3 series of measurements (whose values span 0.6 eV). This design may miss by another amount.", "this_stack": {"electron_barrier_ev": null, "hole_barrier_ev": null, "r2scan_gap_at_one_k_point_ev": 1.17}, "mean_of_all_stacks": {"electron_barrier_ev": null, "hole_barrier_ev": null, "percent_with_a_gap": 100.0}, "partly_crystallised": false, "strongest_bragg_peak_of_the_cations": 0.216, "mean_atom_of_the_channel_faces": {"bonds_to_insulator_anions": 2.0, "bonds_to_insulator_cations": 0.0, "bonds_along_the_face": 0.0, "share_with_under_four_bonds": 0.0}, "largest_force_left_ev_angstrom": 0.069, "quench_ps": 13.8, "structure_from_learned_potential": {"lattice_angstrom": [[10.88, 0.0, 0.0], [0.0, 10.88, 0.0], [0.0, 0.0, 29.604]], "sites_fractional": [["Si", 0.03, 0.018, 0.4631], ["Si", 0.223, 0.2382, 0.4612], ["Si", 0.0194, 0.5298, 0.4599], ["Si", 0.2322, 0.7322, 0.4551], ["Si", 0.5301, 0.0272, 0.4634], ["Si", 0.7374, 0.2371, 0.4655], ["Si", 0.5312, 0.5354, 0.4589], ["Si", 0.7314, 0.7495, 0.4623], ["Si", 0.1189, 0.3779, 0.4142], ["Si", 0.377, 0.131, 0.4188], ["Si", 0.1279, 0.8801, 0.4127], ["Si", 0.3808, 0.6278, 0.4122], ["Si", 0.6326, 0.3794, 0.4168], ["Si", 0.8777, 0.1252, 0.4186], ["Si", 0.626, 0.8845, 0.4138], ["Si", 0.875, 0.6369, 0.4159], ["Si", 0.9972, 0.2498, 0.3688], ["Si", 0.257, 0.0048, 0.3689], ["Si", 0.0, 0.7549, 0.3678], ["Si", 0.2518, 0.4988, 0.3683], ["Si", 0.5016, 0.2546, 0.3703], ["Si", 0.7556, 0.0036, 0.3687], ["Si", 0.5025, 0.7562, 0.3674], ["Si", 0.7548, 0.5037, 0.3692], ["Si", 0.125, 0.125, 0.3216], ["Si", 0.375, 0.375, 0.3216], ["Si", 0.125, 0.625, 0.3216], ["Si", 0.375, 0.875, 0.3216], ["Si", 0.625, 0.125, 0.3216], ["Si", 0.875, 0.375, 0.3216], ["Si", 0.625, 0.625, 0.3216], ["Si", 0.875, 0.875, 0.3216], ["Si", 0.0, 0.0, 0.2756], ["Si", 0.25, 0.25, 0.2756], ["Si", 0.0, 0.5, 0.2756], ["Si", 0.25, 0.75, 0.2756], ["Si", 0.5, 0.0, 0.2756], ["Si", 0.75, 0.25, 0.2756], ["Si", 0.5, 0.5, 0.2756], ["Si", 0.75, 0.75, 0.2756], ["Si", 0.125, 0.375, 0.2297], ["Si", 0.375, 0.125, 0.2297], ["Si", 0.125, 0.875, 0.2297], ["Si", 0.375, 0.625, 0.2297], ["Si", 0.625, 0.375, 0.2297], ["Si", 0.875, 0.125, 0.2297], ["Si", 0.625, 0.875, 0.2297], ["Si", 0.875, 0.625, 0.2297], ["Si", 0.0, 0.25, 0.1838], ["Si", 0.25, 0.0, 0.1838], ["Si", 0.0, 0.75, 0.1838], ["Si", 0.25, 0.5, 0.1838], ["Si", 0.5, 0.25, 0.1838], ["Si", 0.75, 0.0, 0.1838], ["Si", 0.5, 0.75, 0.1838], ["Si", 0.75, 0.5, 0.1838], ["Si", 0.125, 0.125, 0.1378], ["Si", 0.375, 0.375, 0.1378], ["Si", 0.125, 0.625, 0.1378], ["Si", 0.375, 0.875, 0.1378], ["Si", 0.625, 0.125, 0.1378], ["Si", 0.875, 0.375, 0.1378], ["Si", 0.625, 0.625, 0.1378], ["Si", 0.875, 0.875, 0.1378], ["Si", 0.0047, 0.9954, 0.0896], ["Si", 0.2486, 0.2464, 0.0908], ["Si", 0.0043, 0.4976, 0.0908], ["Si", 0.2498, 0.7455, 0.0908], ["Si", 0.4972, 0.005, 0.0928], ["Si", 0.7525, 0.2448, 0.089], ["Si", 0.5111, 0.4928, 0.0926], ["Si", 0.7524, 0.7453, 0.0927], ["Si", 0.1303, 0.3735, 0.0432], ["Si", 0.3659, 0.1157, 0.0435], ["Si", 0.1225, 0.8637, 0.0413], ["Si", 0.3877, 0.6192, 0.0497], ["Si", 0.6284, 0.3704, 0.0414], ["Si", 0.8788, 0.1159, 0.042], ["Si", 0.6294, 0.8806, 0.0518], ["Si", 0.8726, 0.6166, 0.0455], ["Si", 0.9886, 0.2594, 0.9981], ["Si", 0.2761, 0.9551, 0.9948], ["Si", 0.9677, 0.7583, 0.9976], ["Si", 0.2888, 0.4795, 0.0027], ["Si", 0.4759, 0.2597, 0.0008], ["Si", 0.7639, 0.9692, 0.9985], ["Si", 0.4982, 0.7654, 0.0078], ["Si", 0.7814, 0.4726, 0.9947], ["O", 0.9535, 0.4267, 0.7614], ["O", 0.3937, 0.7577, 0.5871], ["O", 0.4527, 0.2275, 0.5613], ["O", 0.2406, 0.543, 0.5649], ["Ga", 0.885, 0.9251, 0.6475], ["O", 0.7717, 0.5264, 0.9431], ["O", 0.7578, 0.2511, 0.6115], ["O", 0.2674, 0.8899, 0.6769], ["Ga", 0.8747, 0.4813, 0.8979], ["O", 0.4958, 0.9548, 0.5103], ["O", 0.8755, 0.3379, 0.8636], ["O", 0.7962, 0.0585, 0.6717], ["O", 0.8557, 0.8538, 0.9825], ["O", 0.9951, 0.3571, 0.5904], ["Zr", 0.2378, 0.6544, 0.81], ["Zr", 0.4969, 0.2815, 0.7184], ["Zr", 0.1436, 0.0663, 0.6959], ["Zr", 0.1524, 0.7531, 0.6555], ["Zr", 0.4287, 0.9631, 0.6997], ["Ga", 0.191, 0.8963, 0.8926], ["Zr", 0.9882, 0.8316, 0.7473], ["O", 0.2742, 0.3301, 0.6101], ["Ga", 0.1289, 0.6004, 0.9268], ["O", 0.2793, 0.7876, 0.5028], ["Zr", 0.5343, 0.8863, 0.5696], ["O", 0.2682, 0.6044, 0.6526], ["O", 0.2586, 0.5646, 0.9596], ["O", 0.6232, 0.7283, 0.5959], ["O", 0.4091, 0.4725, 0.8315], ["O", 0.7061, 0.4679, 0.8119], ["O", 0.5759, 0.103, 0.7064], ["O", 0.5087, 0.4772, 0.6033], ["O", 0.6187, 0.4057, 0.7034], ["Ga", 0.0934, 0.9671, 0.5677], ["O", 0.1706, 0.4855, 0.8013], ["Zr", 0.398, 0.2851, 0.8395], ["O", 0.1082, 0.4315, 0.6888], ["O", 0.5067, 0.6379, 0.679], ["O", 0.2325, 0.9775, 0.9431], ["Zr", 0.9446, 0.5395, 0.695], ["O", 0.3794, 0.3681, 0.9855], ["O", 0.323, 0.1337, 0.6841], ["Ga", 0.252, 0.7104, 0.5553], ["O", 0.7491, 0.1174, 0.8644], ["O", 0.0502, 0.1546, 0.6514], ["Ga", 0.4842, 0.6392, 0.6167], ["O", 0.1145, 0.978, 0.7576], ["O", 0.5953, 0.6658, 0.7677], ["O", 0.5372, 0.2699, 0.7847], ["O", 0.3831, 0.9732, 0.762], ["O", 0.9966, 0.9521, 0.513], ["O", 0.9074, 0.5989, 0.8528], ["O", 0.8196, 0.8445, 0.7074], ["Zr", 0.6763, 0.7969, 0.9134], ["Zr", 0.888, 0.0061, 0.8475], ["O", 0.0342, 0.908, 0.6782], ["Zr", 0.707, 0.2842, 0.8253], ["O", 0.1312, 0.6276, 0.4697], ["O", 0.1675, 0.7144, 0.881], ["O", 0.2657, 0.2205, 0.7887], ["Ga", 0.1762, 0.0748, 0.8056], ["Ga", 0.9244, 0.2479, 0.6316], ["O", 0.0377, 0.2103, 0.949], ["O", 0.8638, 0.7976, 0.6033], ["O", 0.8745, 0.9523, 0.7837], ["O", 0.04, 0.133, 0.8409], ["Ga", 0.8763, 0.4036, 0.5459], ["O", 0.5339, 0.2549, 0.6449], ["O", 0.3901, 0.8584, 0.9895], ["O", 0.2273, 0.0545, 0.5812], ["Ga", 0.9039, 0.2735, 0.7362], ["O", 0.7652, 0.816, 0.5104], ["Zr", 0.4532, 0.927, 0.8235], ["O", 0.4737, 0.4867, 0.5055], ["Ga", 0.9812, 0.7528, 0.8623], ["Ga", 0.8575, 0.5361, 0.7972], ["O", 0.6939, 0.984, 0.5806], ["Zr", 0.5868, 0.1022, 0.9027], ["Zr", 0.069, 0.2787, 0.8882], ["O", 0.0617, 0.6869, 0.7116], ["O", 0.1358, 0.8053, 0.5876], ["Zr", 0.144, 0.4622, 0.6184], ["O", 0.633, 0.1317, 0.4775], ["O", 0.2445, 0.2844, 0.8789], ["O", 0.7979, 0.2897, 0.5113], ["O", 0.5561, 0.9121, 0.8862], ["O", 0.8226, 0.8376, 0.8701], ["O", 0.88, 0.36, 0.9875], ["O", 0.7659, 0.5876, 0.6633], ["Zr", 0.3788, 0.3926, 0.5502], ["O", 0.941, 0.01, 0.5928], ["O", 0.0452, 0.46, 0.9107], ["Zr", 0.6743, 0.7027, 0.712], ["O", 0.5766, 0.2867, 0.8727], ["O", 0.6307, 0.6415, 0.4744], ["O", 0.1282, 0.1267, 0.477], ["O", 0.3018, 0.666, 0.7493], ["O", 0.2671, 0.3143, 0.5048], ["O", 0.9653, 0.4983, 0.5089], ["Zr", 0.6504, 0.1073, 0.6336], ["Zr", 0.5449, 0.5938, 0.8258], ["O", 0.408, 0.7373, 0.8304], ["O", 0.3486, 0.4073, 0.7222], ["O", 0.525, 0.1857, 0.9572], ["O", 0.7, 0.9946, 0.9493], ["O", 0.0616, 0.7475, 0.8032], ["O", 0.6192, 0.9592, 0.7927], ["O", 0.8695, 0.3493, 0.6806], ["O", 0.7704, 0.4966, 0.5821], ["O", 0.2579, 0.9536, 0.8397], ["O", 0.4819, 0.0042, 0.622], ["Ga", 0.364, 0.5734, 0.7044], ["O", 0.0054, 0.6994, 0.9487], ["Zr", 0.3498, 0.1592, 0.6095], ["Zr", 0.1728, 0.3665, 0.7515], ["Zr", 0.7176, 0.9996, 0.7405], ["O", 0.6343, 0.6552, 0.877], ["O", 0.8467, 0.6417, 0.7481], ["O", 0.5918, 0.8709, 0.703], ["Zr", 0.6598, 0.4051, 0.6368], ["Ga", 0.7783, 0.6548, 0.6031], ["O", 0.7847, 0.1889, 0.7668], ["Ga", 0.8421, 0.9128, 0.5526], ["O", 0.0276, 0.9132, 0.8809], ["O", 0.588, 0.7258, 0.9671], ["O", 0.4472, 0.0999, 0.8556], ["O", 0.0637, 0.2108, 0.7385], ["O", 0.018, 0.5991, 0.6335]]}, "structure_after_r2scan": {"lattice_angstrom": [[10.88, 0.0, 0.0], [0.0, 10.88, 0.0], [0.0, 0.0, 29.604]], "sites_fractional": [["Si", 0.0267, 0.0187, 0.4612], ["Si", 0.2193, 0.2376, 0.4599], ["Si", 0.0173, 0.5303, 0.4593], ["Si", 0.2298, 0.732, 0.454], ["Si", 0.5281, 0.0273, 0.4617], ["Si", 0.7353, 0.2355, 0.4637], ["Si", 0.5287, 0.5341, 0.458], ["Si", 0.7273, 0.7485, 0.4614], ["Si", 0.1162, 0.3781, 0.4138], ["Si", 0.375, 0.1315, 0.4187], ["Si", 0.1263, 0.8801, 0.4122], ["Si", 0.3786, 0.627, 0.4122], ["Si", 0.631, 0.3794, 0.4165], ["Si", 0.875, 0.1245, 0.4177], ["Si", 0.6232, 0.8836, 0.4133], ["Si", 0.8731, 0.6376, 0.416], ["Si", 0.9965, 0.249, 0.3682], ["Si", 0.2564, 0.0049, 0.3684], ["Si", 0.9991, 0.7539, 0.3674], ["Si", 0.2503, 0.4981, 0.3679], ["Si", 0.5011, 0.254, 0.3698], ["Si", 0.7538, 0.002, 0.368], ["Si", 0.501, 0.7543, 0.367], ["Si", 0.754, 0.5036, 0.3689], ["Si", 0.125, 0.125, 0.3216], ["Si", 0.375, 0.375, 0.3216], ["Si", 0.125, 0.625, 0.3216], ["Si", 0.375, 0.875, 0.3216], ["Si", 0.625, 0.125, 0.3216], ["Si", 0.875, 0.375, 0.3216], ["Si", 0.625, 0.625, 0.3216], ["Si", 0.875, 0.875, 0.3216], ["Si", 0.0, 0.0, 0.2756], ["Si", 0.25, 0.25, 0.2756], ["Si", 0.0, 0.5, 0.2756], ["Si", 0.25, 0.75, 0.2756], ["Si", 0.5, 0.0, 0.2756], ["Si", 0.75, 0.25, 0.2756], ["Si", 0.5, 0.5, 0.2756], ["Si", 0.75, 0.75, 0.2756], ["Si", 0.125, 0.375, 0.2297], ["Si", 0.375, 0.125, 0.2297], ["Si", 0.125, 0.875, 0.2297], ["Si", 0.375, 0.625, 0.2297], ["Si", 0.625, 0.375, 0.2297], ["Si", 0.875, 0.125, 0.2297], ["Si", 0.625, 0.875, 0.2297], ["Si", 0.875, 0.625, 0.2297], ["Si", 0.0, 0.25, 0.1838], ["Si", 0.25, 0.0, 0.1838], ["Si", 0.0, 0.75, 0.1838], ["Si", 0.25, 0.5, 0.1838], ["Si", 0.5, 0.25, 0.1838], ["Si", 0.75, 0.0, 0.1838], ["Si", 0.5, 0.75, 0.1838], ["Si", 0.75, 0.5, 0.1838], ["Si", 0.125, 0.125, 0.1378], ["Si", 0.375, 0.375, 0.1378], ["Si", 0.125, 0.625, 0.1378], ["Si", 0.375, 0.875, 0.1378], ["Si", 0.625, 0.125, 0.1378], ["Si", 0.875, 0.375, 0.1378], ["Si", 0.625, 0.625, 0.1378], ["Si", 0.875, 0.875, 0.1378], ["Si", 0.0026, 0.9969, 0.0896], ["Si", 0.2476, 0.2468, 0.0904], ["Si", 0.0033, 0.4979, 0.0907], ["Si", 0.2491, 0.7461, 0.0909], ["Si", 0.4962, 0.0052, 0.0926], ["Si", 0.7516, 0.2465, 0.0891], ["Si", 0.5088, 0.4944, 0.0923], ["Si", 0.7506, 0.7472, 0.0928], ["Si", 0.128, 0.3741, 0.0425], ["Si", 0.3646, 0.1155, 0.043], ["Si", 0.1211, 0.865, 0.0417], ["Si", 0.384, 0.6196, 0.0489], ["Si", 0.6269, 0.3717, 0.0412], ["Si", 0.8757, 0.1175, 0.0413], ["Si", 0.6265, 0.8805, 0.051], ["Si", 0.8705, 0.618, 0.0457], ["Si", 0.9843, 0.2625, 0.9977], ["Si", 0.2727, 0.9559, 0.995], ["Si", 0.9658, 0.7603, 0.9988], ["Si", 0.2869, 0.4783, 0.0019], ["Si", 0.4748, 0.26, 0.0014], ["Si", 0.7608, 0.9699, 0.9982], ["Si", 0.4935, 0.7663, 0.0075], ["Si", 0.7784, 0.4757, 0.9952], ["O", 0.9418, 0.4246, 0.7601], ["O", 0.3887, 0.7556, 0.5855], ["O", 0.4436, 0.2283, 0.5602], ["O", 0.2327, 0.5436, 0.565], ["Ga", 0.8773, 0.9241, 0.6464], ["O", 0.7659, 0.5319, 0.9435], ["O", 0.7498, 0.2474, 0.6106], ["O", 0.2584, 0.8872, 0.6756], ["Ga", 0.8664, 0.4834, 0.898], ["O", 0.4916, 0.9551, 0.5091], ["O", 0.8651, 0.3416, 0.8624], ["O", 0.7869, 0.0549, 0.6707], ["O", 0.8551, 0.8562, 0.9827], ["O", 0.9875, 0.356, 0.5893], ["Zr", 0.2312, 0.6441, 0.8114], ["Zr", 0.4873, 0.28, 0.7166], ["Zr", 0.1355, 0.0657, 0.6947], ["Zr", 0.141, 0.753, 0.6537], ["Zr", 0.4196, 0.9599, 0.6986], ["Ga", 0.1829, 0.8949, 0.8929], ["Zr", 0.9804, 0.8315, 0.7472], ["O", 0.2655, 0.3301, 0.6098], ["Ga", 0.1236, 0.6002, 0.9275], ["O", 0.2761, 0.7888, 0.502], ["Zr", 0.5294, 0.8841, 0.5674], ["O", 0.2569, 0.6057, 0.6523], ["O", 0.2568, 0.5574, 0.9569], ["O", 0.6182, 0.7268, 0.5957], ["O", 0.3935, 0.4772, 0.8303], ["O", 0.6956, 0.4678, 0.8104], ["O", 0.5665, 0.1013, 0.7055], ["O", 0.5027, 0.4766, 0.6028], ["O", 0.6085, 0.4046, 0.7017], ["Ga", 0.087, 0.9677, 0.5656], ["O", 0.1553, 0.4782, 0.8018], ["Zr", 0.3886, 0.2856, 0.8386], ["O", 0.0989, 0.4326, 0.6881], ["O", 0.4958, 0.6377, 0.6784], ["O", 0.2254, 0.9768, 0.9431], ["Zr", 0.9357, 0.5396, 0.6942], ["O", 0.3787, 0.3677, 0.9851], ["O", 0.3154, 0.131, 0.6831], ["Ga", 0.2457, 0.7103, 0.5538], ["O", 0.7392, 0.1194, 0.8631], ["O", 0.0418, 0.1553, 0.6507], ["Ga", 0.4789, 0.6388, 0.6157], ["O", 0.1058, 0.9786, 0.7569], ["O", 0.5836, 0.6671, 0.7666], ["O", 0.5267, 0.2721, 0.7833], ["O", 0.3737, 0.968, 0.7607], ["O", 0.9904, 0.9532, 0.5115], ["O", 0.8958, 0.6001, 0.8521], ["O", 0.8113, 0.8429, 0.7079], ["Zr", 0.6676, 0.7979, 0.9132], ["Zr", 0.879, 0.0067, 0.8475], ["O", 0.0252, 0.9086, 0.6778], ["Zr", 0.6966, 0.2845, 0.8241], ["O", 0.1297, 0.6272, 0.4697], ["O", 0.1599, 0.7132, 0.8805], ["O", 0.2566, 0.2179, 0.7875], ["Ga", 0.1664, 0.0744, 0.8054], ["Ga", 0.916, 0.2472, 0.6299], ["O", 0.0312, 0.2133, 0.9477], ["O", 0.8571, 0.797, 0.6027], ["O", 0.8654, 0.9504, 0.7839], ["O", 0.0297, 0.1332, 0.84], ["Ga", 0.871, 0.4032, 0.5437], ["O", 0.5257, 0.2531, 0.6434], ["O", 0.3867, 0.8592, 0.988], ["O", 0.219, 0.0552, 0.5807], ["Ga", 0.8934, 0.2722, 0.7346], ["O", 0.758, 0.8148, 0.5104], ["Zr", 0.442, 0.9269, 0.8234], ["O", 0.4695, 0.4854, 0.5049], ["Ga", 0.9743, 0.752, 0.8608], ["Ga", 0.8487, 0.534, 0.7969], ["O", 0.6879, 0.9823, 0.5801], ["Zr", 0.5796, 0.1021, 0.9026], ["Zr", 0.0593, 0.2815, 0.887], ["O", 0.0505, 0.6877, 0.7103], ["O", 0.1289, 0.8052, 0.5861], ["Zr", 0.135, 0.4608, 0.6172], ["O", 0.6315, 0.1301, 0.4768], ["O", 0.2352, 0.2843, 0.8768], ["O", 0.7952, 0.2867, 0.5102], ["O", 0.5465, 0.9132, 0.8857], ["O", 0.8154, 0.8383, 0.8697], ["O", 0.8769, 0.3636, 0.9854], ["O", 0.7565, 0.586, 0.6622], ["Zr", 0.3703, 0.3938, 0.5484], ["O", 0.9351, 0.0085, 0.592], ["O", 0.0376, 0.4627, 0.9089], ["Zr", 0.665, 0.701, 0.7112], ["O", 0.5663, 0.2882, 0.8711], ["O", 0.6277, 0.6401, 0.4744], ["O", 0.1246, 0.1265, 0.4765], ["O", 0.2903, 0.6552, 0.7503], ["O", 0.2594, 0.3153, 0.5041], ["O", 0.9639, 0.4995, 0.5088], ["Zr", 0.6415, 0.1045, 0.6326], ["Zr", 0.5351, 0.5948, 0.8249], ["O", 0.3982, 0.7369, 0.8298], ["O", 0.3384, 0.4045, 0.7209], ["O", 0.5231, 0.1873, 0.9567], ["O", 0.6967, 0.993, 0.9481], ["O", 0.0536, 0.7433, 0.8021], ["O", 0.608, 0.9584, 0.7916], ["O", 0.86, 0.3489, 0.6789], ["O", 0.7654, 0.4936, 0.5814], ["O", 0.2492, 0.9552, 0.8399], ["O", 0.4745, 0.0028, 0.6201], ["Ga", 0.3535, 0.5713, 0.7033], ["O", 0.005, 0.7016, 0.9498], ["Zr", 0.3426, 0.1594, 0.6082], ["Zr", 0.1622, 0.3648, 0.7505], ["Zr", 0.7083, 0.9977, 0.7402], ["O", 0.6263, 0.6587, 0.8748], ["O", 0.836, 0.6376, 0.7472], ["O", 0.584, 0.8699, 0.7018], ["Zr", 0.653, 0.4032, 0.6352], ["Ga", 0.7733, 0.6527, 0.6021], ["O", 0.7742, 0.1881, 0.7653], ["Ga", 0.8355, 0.9133, 0.5516], ["O", 0.0213, 0.9121, 0.8789], ["O", 0.5809, 0.7253, 0.9659], ["O", 0.4401, 0.1014, 0.8542], ["O", 0.0534, 0.2103, 0.7372], ["O", 0.0074, 0.598, 0.6325]]}, "definitions": "The barrier for holes is the channel's valence edge less the insulator's, and that for electrons is the insulator's conduction edge less the channel's. By our own rule, the glass's valence edge passes over one filled level for every 20 anions, which in oxides usually puts it 0.2 to 0.7 eV under the highest, and with nitrogen can put it further. Its conduction edge passes over up to as many empty levels that are spread over fewer than ten atoms.", "run_times": ["r²SCAN and HSE06 on the channel's crystal in our DFT code (8 atoms): 26 s on 16 vCPUs (Intel Xeon).", "melt, quench and vibrations of the glass with PET-MAD, 6 runs (112 atoms): 2,018 to 3,136 s each on 4 vCPUs (AMD EPYC).", "r²SCAN relaxation of the glass in our DFT code, 6 runs (112 atoms): 100 to 1,210 s each on 16 vCPUs (AMD EPYC, Intel Xeon).", "levels of the glass in our DFT code, once with HSE06 and twice with dielectric-dependent PBE0, 6 runs (112 atoms): 332 to 694 s each on 16 vCPUs (AMD EPYC, Intel Xeon).", "melt and quench of the insulator on the channel with PET-MAD, 10 runs (216 atoms): 695 to 1,770 s each on 16 vCPUs (AMD EPYC, Intel Xeon).", "r²SCAN relaxation of the stack in our DFT code, 10 runs (216 atoms): 104 to 413 s each on 16 vCPUs (AMD EPYC, Intel Xeon)."]}